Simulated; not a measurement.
{"formula": "HgTeO3", "space_group": "P-1", "property": "band gap", "method": {"name": "HSE06, without phonons or spin–orbit coupling, but for the values that name the coupling", "program": "dft", "known_error": "In our tests on 150 semiconductors to which it gave 1 to 4 eV, HSE06 missed the measured gap by 0.3 eV on average, and was up to about 1 eV too narrow in ionic ones."}, "notes": ["HSE06's band edges were sought on its k-mesh, at points where the ground state's bands lie at or near their edges, and where its own levels pointed to a narrower gap. So a place that symmetry doesn't fix is usually taken from those bands, and is only rough.", "The change that spin–orbit coupling makes to the gap is from HSE06 made self-consistent with it.", "Coordinates of k are in the reciprocal axes of the conventional cell."], "caution": "The crystal's structure or ground state is in some doubt; see the notes after the results.", "values": {"band_gap_eV": 3.56, "gap_type": "indirect", "valence_top_at": "zone-boundary point k = (0.5, 0, 0)", "conduction_bottom_at": "near k = (−0.18, 0.38, 0.04)", "least_direct_gap_eV": 3.81, "least_direct_gap_at": "near k = (−0.22, 0.37, 0.09)", "band_gap_with_spin_orbit_eV": 3.53, "least_direct_gap_with_spin_orbit_eV": 3.8}, "structure": {"cell": {"a": 6.229, "b": 7.403, "c": 7.597, "alpha": 93.35, "beta": 114.26, "gamma": 92.45}, "sites": [["Hg", "2i", 0.0497, 0.2213, 0.3432], ["Hg", "2i", 0.4324, 0.5615, 0.7324], ["Te", "2i", 0.0046, 0.3474, 0.8238], ["Te", "2i", 0.471, 0.0226, 0.7413], ["O", "2i", 0.2009, 0.5097, 0.362], ["O", "2i", 0.2023, 0.5449, 0.9841], ["O", "2i", 0.2207, 0.3228, 0.6954], ["O", "2i", 0.2523, 0.9598, 0.4854], ["O", "2i", 0.2655, 0.9448, 0.8521], ["O", "2i", 0.3652, 0.1966, 0.2215]], "relaxed_in": "r²SCAN", "starting_structure": "a calculated one from the Materials Project"}, "ground_state": {"method": "r²SCAN", "program": "dft", "energy_above_hull_meV_per_atom": 12, "band_gap_eV": 2.62, "band_gap_with_spin_orbit_eV": 2.59, "magnetic_order": "none"}, "notes_on_the_results": {"notes": ["The remaining notes are on the crystal's structure and ground state.", "Only estimates put some other structures of this formula higher, so one may still be lower. They rest partly on a stored DFT result in the DFT code's r²SCAN+rVV10, shifted by a fit to the scale of the DFT code's r²SCAN, and partly on a structure that a learned potential relaxed, and DFT didn't."]}, "run_times": {"this_property": ["HSE06 single point with band energies, 2 runs (20 atoms): 28 s (12 k-points, bands at 3 k-points) and 54 s (36 k-points, bands at 9 k-points) on 16 vCPUs.", "HSE06+SOC single point with band energies (20 atoms, 12 k-points, bands at 3 k-points): 94 s on 32 vCPUs (AMD EPYC).", "Together these used 72 vCPU-minutes."]}}